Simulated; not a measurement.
{"formula": "Sc2AlGe2", "space_group": "Immm", "property": "plasma frequency and Fermi velocity", "method": {"name": "r²SCAN", "program": "The DFT code and BoltzTraP2 26.3.1", "known_error": "In our tests on 28 metals, its plasma frequencies missed the measured ones by 13% in the median and were mostly too high, most of all in the magnets Fe and FeSn, at 1.7 and 2.6 times the measured."}, "notes": ["BoltzTraP2 interpolated the bands from 911 irreducible k-points. The sums over the Fermi surface are at 300 K, without spin–orbit coupling. The plasma frequency is Drude's, unscreened. All electrons are taken to have one mean free path λ, which isn't calculated. Correlations that make electrons heavier are left out."], "caution": "The crystal's structure or ground state is in some doubt; see the notes after the results.", "structure": {"cell": {"a": 3.941, "b": 5.793, "c": 8.087}, "sites": [["Sc", "4i", 0, 0, 0.2894], ["Al", "2b", 0, 0.5, 0.5], ["Ge", "4g", 0, 0.2841, 0]], "relaxed_in": "r²SCAN", "starting_structure": "a calculated one from the Alexandria database"}, "values": {"plasma_frequency_eV": 4.5, "rms_fermi_velocity_1e5_m_per_s": 5.45, "resistivity_times_mean_free_path_1e-16_ohm_m2": 14.2, "lowest_plasma_frequency_eV": 3.24, "highest_plasma_frequency_eV": 5.71, "resistivity_times_mean_free_path_along_best_axis_1e-16_ohm_m2": 9.93, "resistivity_times_mean_free_path_along_worst_axis_1e-16_ohm_m2": 22.1}, "ground_state": {"method": "r²SCAN", "program": "dft", "energy_above_hull_meV_per_atom": 24, "magnetic_order": "none"}, "notes_on_the_results": {"notes": ["The plasma frequency is 5.71 eV along b, 4.19 along a and 3.24 along c, with a root mean square of 4.50. On their own k-mesh, these sums have 0.48 states per eV and atom at the Fermi level.", "The resistivity times λ is 9.93 × 10⁻¹⁶ Ω m² along b, 15.2 along a and 22.1 along c, with a harmonic mean of 14.2.", "The remaining notes are on the crystal's structure and ground state.", "Another structure of this formula, one built by analogy with a form of Sc₂AlSi₂, in space group P4/mbm, lies 12 meV per atom below the crystal."]}, "run_times": {"this_property": ["r²SCAN single point with band energies, 4 runs (5 atoms, 576 k-points): from 19 s (bands at 320 k-points) to 29 s (bands at 356 k-points) on 4 vCPUs (Intel Xeon), summing to 96 s.", "r²SCAN single point with band energies (5 atoms, 576 k-points, bands at 911 k-points): 9 s on 16 vCPUs (AMD EPYC).", "BoltzTraP2, band interpolation and Boltzmann transport, 3 runs (5 atoms, 4 bands): from 6 s (136 irreducible k-points) to 13 s (911 irreducible k-points) on 4 vCPUs (Intel Xeon), summing to 26 s.", "Together these used 11 vCPU-minutes."]}}